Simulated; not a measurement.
{"formula": "Y2Sc", "space_group": "R3m", "property": "Bader charges", "method": {"name": "r²SCAN, with Bader's analysis of the density", "program": "our DFT code", "known_error": "In our tests on over 100 crystals, our DFT code's and VASP's mean charges of an element differed by 0.01 e in the median, and by about 0.3 e at most, in perchlorates, where our DFT code's match a calculation with all the electrons."}, "notes": ["Sites are numbered by element in the order of the structure's list, and are given only where an element's atoms differ by 0.05 e or more.", "A Bader charge is not an oxidation state: in a salt it's usually smaller, and in an alloy it also counts how the atoms share the space.", "Our own script averages the atoms' charges, and gives any maximum of the density on a bond between two like atoms of a non-metal or metalloid to those atoms.", "Electrons between the atoms, as in an electride, count as an atom's unless the density has a maximum there.", "The remaining notes are on the crystal's structure and ground state.", "r²SCAN can give a metal moments that are too large, or that the real one lacks, and can choose the wrong order."], "caution": "Some of these results are doubtful; see the notes after them.", "values": {"mean_charges_e": {"Y": 0.15, "Sc": null}, "charges_of_unlike_sites_e": {"Y1": -0.01, "Y2": 0.3}, "mean_basin_volumes_Å3": {"Y": 30.4, "Sc": 27.6}, "electrons_outside_the_atoms_per_formula_unit": null}, "structure": {"cell": {"a": 3.527, "c": 25.473}, "sites": [["Y", "3a", 0, 0, 0], ["Y", "3a", 0, 0, 0.2163], ["Sc", "3a", 0, 0, 0.4421]], "relaxed_in": "r²SCAN", "starting_structure": "a calculated one, made by putting other elements into a structure from the Materials Project or the Crystallography Open Database and relaxing it with the learned potential PET-OMat"}, "ground_state": {"method": "r²SCAN", "program": "our DFT code", "energy_above_hull_meV_per_atom": 53, "magnetic_order": "ferrimagnetic"}, "notes_on_the_results": {"notes": ["The density has maxima away from the nuclei, whose 0.32 electrons per formula unit belong to no atom.", "Some are so faint that a small change of the density could remove them. Sc has +0.02 e with them and about −0.14 without, so its charge is not settled.", "The basins leave out 3% of the cell, where the density is under 0.001 electrons per bohr³ or belongs to no atom.", "The remaining notes are on the crystal's structure and ground state.", "Another structure of this formula, one from Alexandria in space group C2/m, lies 20 meV per atom below the crystal."]}, "run_times": {"this_property": ["Our DFT code, r²SCAN single point with Bader charges (3 atoms, 2,700 k-points, spin-polarised): 4.7 min on 4 vCPUs (Intel Xeon)."]}}